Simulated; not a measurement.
{"formula": "NiZnBi", "space_group": "P2_1/m", "property": "plasma frequency and Fermi velocity", "method": {"name": "r²SCAN", "program": "The DFT code and BoltzTraP2 26.3.1", "known_error": "In our tests on 28 metals, its plasma frequencies missed the measured ones by 13% in the median and were mostly too high, most of all in the magnets Fe and FeSn, at 1.7 and 2.6 times the measured."}, "notes": ["BoltzTraP2 interpolated the bands from 1372 irreducible k-points. The sums over the Fermi surface are at 300 K, without spin–orbit coupling. The plasma frequency is Drude's, unscreened. All electrons are taken to have one mean free path λ, which isn't calculated. Correlations that make electrons heavier are left out."], "values": {"plasma_frequency_eV": 4.69, "rms_fermi_velocity_1e5_m_per_s": 6.92, "resistivity_times_mean_free_path_1e-16_ohm_m2": 16.1, "lowest_plasma_frequency_eV": 3.74, "highest_plasma_frequency_eV": 5.2, "resistivity_times_mean_free_path_along_best_axis_1e-16_ohm_m2": 13.0, "resistivity_times_mean_free_path_along_worst_axis_1e-16_ohm_m2": 24.6}, "structure": {"cell": {"a": 5.028, "b": 4.174, "c": 5.397, "beta": 106.76}, "sites": [["Ni", "2e", 0.0926, 0.25, 0.3831], ["Zn", "2e", 0.6337, 0.25, 0.4869], ["Bi", "2e", 0.2085, 0.25, 0.9026]], "relaxed_in": "r²SCAN", "starting_structure": "a calculated one from the Alexandria database"}, "ground_state": {"method": "r²SCAN", "program": "dft", "energy_above_hull_meV_per_atom": 134, "magnetic_order": "none"}, "notes_on_the_results": {"notes": ["The plasma frequency is 5.20 eV along b, 5.01 at 6° from the normal to the ab plane and 3.74 at 6° from a, with a root mean square of 4.69. On their own k-mesh, these sums have 0.32 states per eV and atom at the Fermi level.", "The resistivity times λ is 13.0 × 10⁻¹⁶ Ω m² along b, 14.5 at 8° from c and 24.6 at 8° from the normal to the bc plane, with a harmonic mean of 16.1."]}, "run_times": {"this_property": ["r²SCAN single point with band energies (6 atoms, 400 k-points, bands at 200 k-points): 35 s on 4 vCPUs (Intel Xeon).", "r²SCAN single point with band energies, 4 runs (6 atoms, 400 k-points): from 10 s (bands at 531 k-points) to 32 s (bands at 1,372 k-points) on 16 vCPUs, summing to 79 s.", "BoltzTraP2, band interpolation and Boltzmann transport, 3 runs (6 atoms, 6 bands): from 9 s (531 irreducible k-points) to 15 s (1,372 irreducible k-points) on 4 vCPUs (AMD EPYC), summing to 34 s.", "Together these used 26 vCPU-minutes."]}}